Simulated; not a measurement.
{"series": "Capture at the levels of Re_Al in wurtzite AlN", "what_changes": "the charge", "about": "These values are gathered from the members' own records, and the series may have further members that aren't given here. A pair of members is compared in the methods that have both. The methods disagree on it if two put it in opposite orders, each by more than any stated margin, and it's otherwise too close to tell if one is within that margin. Signs are counted likewise. A percentage is null where the mean size is within the margin. Agreement between methods doesn't show that they're right.", "quantities": [{"quantity": "the level above the valence band, in eV", "methods_and_checks": ["DFT, in supercells of 120 to 224 sites, with the screened hybrid HSE06, r²SCAN with 1/ε∞ of exact exchange (DD-r²SCAN), the middle-range hybrid HISS and plain r²SCAN. Each has its own band edges and its own curves, along the line between the two charges' minima. A small v is a vacancy. HSE06's levels passed their lab check, missing 55 measured ones, mostly in Si, Ge and GaN, by 0.13 eV on average (10% of the gap), while HISS's and r²SCAN's failed it. HSE06's differences within a host missed by 0.14 eV, nearly their own mean size, its only three in oxides were about 0.4 eV too shallow, and no gate oxide or silicon nitride was checked."], "members": [{"member": "(+4/+3)", "note": "Its own record has further notes. It's outside the gap in r²SCAN.", "DD-r²SCAN": 0.45, "HISS": 0.33, "r²SCAN": -0.32}, {"member": "(+3/+2)", "HSE06": 0.59, "DD-r²SCAN": 0.89, "HISS": 0.82, "r²SCAN": 0.15}, {"member": "(+2/+1)", "HSE06": 2.33, "DD-r²SCAN": 2.87, "HISS": 2.7, "r²SCAN": 1.92}, {"member": "(+1/0)", "HSE06": 3.21, "DD-r²SCAN": 3.75, "HISS": 3.68, "r²SCAN": 2.72}]}, {"quantity": "the mean of the two charges' relaxation energies, in eV", "methods_and_checks": ["DFT, in supercells of 120 to 224 sites, with the screened hybrid HSE06, r²SCAN with 1/ε∞ of exact exchange (DD-r²SCAN), the middle-range hybrid HISS and plain r²SCAN. Each has its own band edges and its own curves, along the line between the two charges' minima. A small v is a vacancy. These missed their lab check: 20 in HSE06, mostly in GaN, were too large by 0.17 eV on average (53% of their mean), as an offset and not a factor, though changes within a host were good to 28%."], "members": [{"member": "(+4/+3)", "note": "Its own record has further notes.", "HSE06": 0.75, "DD-r²SCAN": 0.79, "HISS": 0.84, "r²SCAN": 0.67}, {"member": "(+3/+2)", "HSE06": 0.75, "DD-r²SCAN": 0.79, "HISS": 0.84, "r²SCAN": 0.68}, {"member": "(+2/+1)", "HSE06": 0.74, "DD-r²SCAN": 0.78, "HISS": 0.8, "r²SCAN": 0.72}, {"member": "(+1/0)", "HSE06": 0.71, "DD-r²SCAN": 0.75, "HISS": 0.77, "r²SCAN": 0.7}], "agreement": {"margin": 0.03, "all methods": {"on_each_member's_sign": {"disagree": 0}, "on_each_pair's_order": {"agree": 0}}, "DD-r²SCAN against HSE06": {"on_each_member's_sign": {"disagree": 0}, "on_each_pair's_order": {"disagree": 0}, "mean_difference": 0.04, "mean_absolute_difference_as_percent_of_the_mean_size": 5.4, "mean_absolute_difference_in_changes_between_members_as_percent_of_their_mean_size": null}, "HISS against HSE06": {"on_each_member's_sign": {"disagree": 0}, "on_each_pair's_order": {"disagree": 0}, "mean_difference": 0.075, "mean_absolute_difference_as_percent_of_the_mean_size": 10.2, "mean_absolute_difference_in_changes_between_members_as_percent_of_their_mean_size": null}, "r²SCAN against HSE06": {"on_each_member's_sign": {"disagree": 0}, "on_each_pair's_order": {"agree": 0, "disagree": 0, "too_close_to_tell": 6}, "mean_difference": -0.045, "mean_absolute_difference_as_percent_of_the_mean_size": 6.1, "mean_absolute_difference_in_changes_between_members_as_percent_of_their_mean_size": null}}}, {"quantity": "the classical barrier to capturing an electron, in eV, where the level is in the gap and the curves give one under 2.5", "methods_and_checks": ["DFT, in supercells of 120 to 224 sites, with the screened hybrid HSE06, r²SCAN with 1/ε∞ of exact exchange (DD-r²SCAN), the middle-range hybrid HISS and plain r²SCAN. Each has its own band edges and its own curves, along the line between the two charges' minima. A small v is a vacancy. These missed their lab check: half of 16 in HSE06 were 0.12 to 2.3 eV where the measured activation energy is under 0.09, so a high one doesn't show that the real capture is slow."], "members": [{"member": "(+4/+3)", "note": "Its own record has further notes. HSE06's is over 2.5."}, {"member": "(+3/+2)", "note": "HSE06's is over 2.5."}, {"member": "(+2/+1)", "note": "HSE06's and r²SCAN's rest on an extended curve."}, {"member": "(+1/0)"}]}, {"quantity": "the classical barrier to capturing a hole, in eV, where the level is in the gap and the curves give one under 2.5", "methods_and_checks": ["DFT, in supercells of 120 to 224 sites, with the screened hybrid HSE06, r²SCAN with 1/ε∞ of exact exchange (DD-r²SCAN), the middle-range hybrid HISS and plain r²SCAN. Each has its own band edges and its own curves, along the line between the two charges' minima. A small v is a vacancy. These missed their lab check: half of 16 in HSE06 were 0.12 to 2.3 eV where the measured activation energy is under 0.09, so a high one doesn't show that the real capture is slow."], "members": [{"member": "(+4/+3)", "note": "Its own record has further notes.", "DD-r²SCAN": 0.04, "HISS": 0.08}, {"member": "(+3/+2)", "note": "DD-r²SCAN's rests on an extended curve.", "HSE06": 0.01, "DD-r²SCAN": 0.0, "HISS": 0.0}, {"member": "(+2/+1)"}, {"member": "(+1/0)", "note": "HSE06's and r²SCAN's rest on an extended curve."}]}]}